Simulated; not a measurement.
{"formula": "Mn2FeV3(PO4)6", "space_group": "P1", "property": "magnetic ground state among collinear orders", "method": {"name": "r²SCAN+U (U = 1.7 eV on Mn, 2.5 eV on Fe and 1 eV on V)", "program": "dft", "known_error": "On oxides and halides with a U in our tests, it told rightly whether a magnet has a net moment or is an antiferromagnet in 158 of 184, missed measured ordered moments by 0.3 μB on average, and gave an order to 10 of 11 that really have none. Its competing phases and elements may have used one too. Put on one zero, their energies agreed within 0.13 meV per atom in nine of ten, but about one magnetic run in fifty ended in another state."}, "notes": ["The moments are spins alone, and a site's is that within a sphere whose radius is about 0.4 of its atom's shortest bond.", "A label such as Mn1 counts that element's sites, in the structure's order.", "In our tests on oxides, the gap in r²SCAN with a U missed measured ones by 0.5 eV on average, and was about as often too wide as too narrow.", "With a U, an order of the d orbitals can distort a crystal far more than it really does."], "caution": "Some of these results are doubtful; see the notes after them.", "structure": {"cell": {"a": 8.498, "b": 8.506, "c": 8.525, "alpha": 60.18, "beta": 60.32, "gamma": 60.31}, "sites": [["Mn", "1a", 0, 0, 0], ["Mn", "1a", 0.499, 0.5, 0.4973], ["Fe", "1a", 0.8542, 0.8554, 0.8543], ["V", "1a", 0.1432, 0.1444, 0.1434], ["V", "1a", 0.3549, 0.3563, 0.3548], ["V", "1a", 0.6426, 0.641, 0.6405], ["P", "1a", 0.0424, 0.4576, 0.7489], ["P", "1a", 0.2486, 0.9607, 0.5402], ["P", "1a", 0.4563, 0.7508, 0.0418], ["P", "1a", 0.5401, 0.2497, 0.9601], ["P", "1a", 0.749, 0.0424, 0.4564], ["P", "1a", 0.9593, 0.5406, 0.2475], ["O", "1a", 0.0054, 0.3817, 0.1786], ["O", "1a", 0.0131, 0.6183, 0.801], ["O", "1a", 0.0643, 0.262, 0.9149], ["O", "1a", 0.0865, 0.9522, 0.7325], ["O", "1a", 0.1171, 0.4934, 0.3189], ["O", "1a", 0.1806, 0.0066, 0.3809], ["O", "1a", 0.2379, 0.4334, 0.5836], ["O", "1a", 0.2601, 0.9164, 0.0677], ["O", "1a", 0.3197, 0.1186, 0.4934], ["O", "1a", 0.381, 0.1821, 0.0038], ["O", "1a", 0.4115, 0.7669, 0.5494], ["O", "1a", 0.4314, 0.5845, 0.2378], ["O", "1a", 0.4872, 0.7014, 0.8798], ["O", "1a", 0.4935, 0.3202, 0.1176], ["O", "1a", 0.5505, 0.4127, 0.766], ["O", "1a", 0.5836, 0.2385, 0.4323], ["O", "1a", 0.6171, 0.8022, 0.0145], ["O", "1a", 0.6974, 0.8807, 0.4864], ["O", "1a", 0.7332, 0.0876, 0.951], ["O", "1a", 0.7656, 0.5494, 0.4087], ["O", "1a", 0.8013, 0.0123, 0.6174], ["O", "1a", 0.8812, 0.4904, 0.6945], ["O", "1a", 0.9149, 0.0664, 0.2612], ["O", "1a", 0.9521, 0.7335, 0.0851]], "relaxed_in": "r²SCAN+U (U = 1.7 eV on Mn, 2.5 eV on Fe and 1 eV on V)", "starting_structure": "a calculated one from the Materials Project"}, "values": {"magnetic_order": "antiferromagnetic", "kind_of_order_is_decided_in_this_method": false, "net_moment_μB_per_formula_unit": 0.0, "site_moments_μB": {"Mn1": [4.32, -4.32], "Mn2": [4.32, -4.32], "Fe": [4.01, -4.01], "V3": [1.49, -1.49], "V2": [0.81, -0.81], "V1": [0.81, -0.81], "O2": [0.08, -0.08], "O17": [0.09, -0.09], "O21": [0.08, -0.08], "O24": [0.03, -0.03], "O4": [0.03, -0.03]}, "list_of_orders": [{"order": "the ground state's order (spins opposed in all of the Mn2–V3 pairs at 2.99 Å, all of the Fe–Mn1 pairs at 3.03 Å, half of the Mn1–V3 pairs at 4.95 Å, all at 4.97 Å, none of the Fe–V3 pairs at 5.52 Å and half at 5.54 Å)", "energy_meV_per_magnetic_atom": -5.5}, {"order": "spins opposed in all of the Mn2–V3 pairs at 2.99 Å, all of the Fe–Mn1 pairs at 3.03 Å, all of the Mn1–V3 pairs at 4.95 Å, none at 4.97 Å, none of the Fe–V3 pairs at 5.52 Å and half at 5.54 Å", "energy_meV_per_magnetic_atom": -4.8}, {"order": "spins opposed in all of the Mn2–V3 pairs at 2.99 Å, none of the Fe–Mn1 pairs at 3.03 Å, half of the Mn1–V3 pairs at 4.95 Å, all at 4.97 Å, none of the Fe–V3 pairs at 5.52 Å and all at 5.54 Å", "energy_meV_per_magnetic_atom": -4.7}, {"order": "Fe opposed to Mn and V (spins opposed in none of the Mn2–V3 pairs at 2.99 Å, all of the Fe–Mn1 pairs at 3.03 Å, none of the Mn1–V3 pairs at 4.95 Å, none at 4.97 Å, all of the Fe–V3 pairs at 5.52 Å and all at 5.54 Å)", "energy_meV_per_magnetic_atom": -3.7}, {"order": "Mn and Fe opposed to V (spins opposed in all of the Mn2–V3 pairs at 2.99 Å, none of the Fe–Mn1 pairs at 3.03 Å, all of the Mn1–V3 pairs at 4.95 Å, all at 4.97 Å, all of the Fe–V3 pairs at 5.52 Å and all at 5.54 Å)", "energy_meV_per_magnetic_atom": -1.5}, {"order": "Fe and V opposed to Mn (spins opposed in all of the Mn2–V3 pairs at 2.99 Å, all of the Fe–Mn1 pairs at 3.03 Å, all of the Mn1–V3 pairs at 4.95 Å, all at 4.97 Å, none of the Fe–V3 pairs at 5.52 Å and none at 5.54 Å)", "energy_meV_per_magnetic_atom": -1.5}, {"order": "parallel spins", "energy_meV_per_magnetic_atom": 0}]}, "ground_state": {"method": "r²SCAN+U", "program": "dft", "energy_above_hull_meV_per_atom": 0}, "notes_on_the_results": {"notes": ["By their coarse meshes of k-points, the list's energies can be several meV off.", "The crystal's structure is within 0.1 Å of space group R3.", "The crystal's relaxation began in space group R3 with 36 atoms in the primitive cell, and didn't keep that symmetry.", "The magnetic order is undecided, since the lowest states are too close to rank with confidence. One of them has a net moment of 3.0 μB per formula unit, and the values are for another. Spins are opposed in all of the Mn2–V3 pairs at 2.97 Å and in all of the Mn2–V2 pairs at 2.98 Å. The spins form alternating (110) layers, 1.7 to 2.6 Å apart.", "This is the lowest state found from 64 collinear starts. The list's distances and energies, per Mn or Fe or V atom, are from rougher runs with fewer k-points, on the structure relaxed from parallel spins. With the two compared states relaxed and with the full k-points, this state lies 6.3 meV per Mn or Fe or V atom below parallel spins. The list leaves out further states, from −4.7 up.", "The electrons with a U may settle in several states, and this is the lowest that a search found in this cell. The orbitals with a U have less symmetry than the starting structure, and the atoms were free to follow. A run that starts from free atoms' orbitals, with high parallel spins, ends instead in a metal. That lies 3 meV per atom above the lowest state that a search of the orbitals finds, with both on a starting guess that a learned potential had relaxed and DFT hadn't."]}}